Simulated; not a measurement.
{"series": "The ions of MMe2(OH)2, in the gas", "what_changes": "the central atom, M", "about": "These values are gathered from the members' own records, and the series may have further members that aren't given here. A pair of members is compared in the methods that have both. The methods disagree on it if two put it in opposite orders, each by more than any stated margin, and it's otherwise too close to tell if one is within that margin. Signs are counted likewise. A percentage is null where the mean size is within the margin. Agreement between methods doesn't show that they're right.", "quantities": [{"quantity": "the vertical ionisation energy, in eV", "methods_and_checks": ["Single points in PySCF, in a triple-zeta basis with diffuse functions (quadruple zeta for CCSD(T)), on ωB97X-D3(BJ) structures, with a shared spin–orbit shift and, unless the value is vertical, zero-point energy. A member may never have been made. The check that follows covers only the members that are marked as within it. On 58 measured vertical ionisation energies of main-group molecules (all closed-shell, and mostly halides, hydrides and organics), ωB97M-V is off by a mean of 0.14 eV (1.3%), which passes the limit of 3% that was set beforehand, as do its trends."], "members": [{"member": "SiMe2(OH)2", "ωB97M-V": 10.54, "PBE0-D3(BJ)": 10.26, "r²SCAN-D4": 9.99, "B2GP-PLYP-D3(BJ)": 10.59, "CCSD(T)": 10.78}, {"member": "GeMe2(OH)2", "ωB97M-V": 10.47, "PBE0-D3(BJ)": 10.13, "r²SCAN-D4": 9.82, "B2GP-PLYP-D3(BJ)": 10.52, "CCSD(T)": 10.64}, {"member": "SnMe2(OH)2", "ωB97M-V": 10.25, "PBE0-D3(BJ)": 9.86, "r²SCAN-D4": 9.53, "B2GP-PLYP-D3(BJ)": 10.23, "CCSD(T)": 10.34}], "agreement": {"margin": 0.05, "all methods": {"on_each_member's_sign": {"agree": 3, "disagree": 0}, "on_each_pair's_order": {"agree": 3, "disagree": 0}}, "PBE0-D3(BJ) against ωB97M-V": {"on_each_member's_sign": {"agree": 3, "disagree": 0}, "on_each_pair's_order": {"agree": 3, "disagree": 0}, "mean_difference": -0.337, "mean_absolute_difference_as_percent_of_the_mean_size": 3.2, "mean_absolute_difference_in_changes_between_members_as_percent_of_their_mean_size": 37.9}, "r²SCAN-D4 against ωB97M-V": {"on_each_member's_sign": {"agree": 3, "disagree": 0}, "on_each_pair's_order": {"agree": 3, "disagree": 0}, "mean_difference": -0.64, "mean_absolute_difference_as_percent_of_the_mean_size": 6.1, "mean_absolute_difference_in_changes_between_members_as_percent_of_their_mean_size": 58.6}, "B2GP-PLYP-D3(BJ) against ωB97M-V": {"on_each_member's_sign": {"agree": 3, "disagree": 0}, "on_each_pair's_order": {"agree": 3, "disagree": 0}, "mean_difference": 0.0267, "mean_absolute_difference_as_percent_of_the_mean_size": 0.4, "mean_absolute_difference_in_changes_between_members_as_percent_of_their_mean_size": 24.1}, "CCSD(T) against ωB97M-V": {"on_each_member's_sign": {"agree": 3, "disagree": 0}, "on_each_pair's_order": {"agree": 3, "disagree": 0}, "mean_difference": 0.167, "mean_absolute_difference_as_percent_of_the_mean_size": 1.6, "mean_absolute_difference_in_changes_between_members_as_percent_of_their_mean_size": 51.7}}}, {"quantity": "the adiabatic ionisation energy, in eV", "methods_and_checks": ["Single points in PySCF, in a triple-zeta basis with diffuse functions (quadruple zeta for CCSD(T)), on ωB97X-D3(BJ) structures, with a shared spin–orbit shift and, unless the value is vertical, zero-point energy. A member may never have been made. Each ion has the lowest form that any start reached. Other isomers weren't searched for, and may lie lower. The check that follows covers only the members that are marked as within it. On 34 measured adiabatic ionisation energies of main-group molecules (mostly small hydrides, halides and alkyls, and none of Ga, In, Sn or Zn), ωB97M-V is off by a mean of 0.16 eV (1.6%), which passes the limit of 3% that was set beforehand, as do its trends."], "members": [{"member": "SiMe2(OH)2", "ωB97M-V": 9.56, "PBE0-D3(BJ)": 9.4, "r²SCAN-D4": 9.26, "B2GP-PLYP-D3(BJ)": 9.52, "CCSD(T)": 9.65}, {"member": "GeMe2(OH)2", "ωB97M-V": 9.56, "PBE0-D3(BJ)": 9.39, "r²SCAN-D4": 9.23, "B2GP-PLYP-D3(BJ)": 9.53, "CCSD(T)": 9.65}, {"member": "SnMe2(OH)2", "ωB97M-V": 9.56, "PBE0-D3(BJ)": 9.33, "r²SCAN-D4": 9.18, "B2GP-PLYP-D3(BJ)": 9.59, "CCSD(T)": 9.75}], "agreement": {"margin": 0.05, "all methods": {"on_each_member's_sign": {"agree": 3, "disagree": 0}, "on_each_pair's_order": {"agree": 0, "disagree": 2, "too_close_to_tell": 1}}, "PBE0-D3(BJ) against ωB97M-V": {"on_each_member's_sign": {"agree": 3, "disagree": 0}, "on_each_pair's_order": {"agree": 0, "disagree": 0, "too_close_to_tell": 3}, "mean_difference": -0.187, "mean_absolute_difference_as_percent_of_the_mean_size": 2.0, "mean_absolute_difference_in_changes_between_members_as_percent_of_their_mean_size": null}, "r²SCAN-D4 against ωB97M-V": {"on_each_member's_sign": {"agree": 3, "disagree": 0}, "on_each_pair's_order": {"agree": 0, "disagree": 0, "too_close_to_tell": 3}, "mean_difference": -0.337, "mean_absolute_difference_as_percent_of_the_mean_size": 3.5, "mean_absolute_difference_in_changes_between_members_as_percent_of_their_mean_size": null}, "B2GP-PLYP-D3(BJ) against ωB97M-V": {"on_each_member's_sign": {"agree": 3, "disagree": 0}, "on_each_pair's_order": {"agree": 0, "disagree": 0, "too_close_to_tell": 3}, "mean_difference": -0.0133, "mean_absolute_difference_as_percent_of_the_mean_size": 0.3, "mean_absolute_difference_in_changes_between_members_as_percent_of_their_mean_size": null}, "CCSD(T) against ωB97M-V": {"on_each_member's_sign": {"agree": 3, "disagree": 0}, "on_each_pair's_order": {"agree": 0, "disagree": 0, "too_close_to_tell": 3}, "mean_difference": 0.123, "mean_absolute_difference_as_percent_of_the_mean_size": 1.3, "mean_absolute_difference_in_changes_between_members_as_percent_of_their_mean_size": null}}}, {"quantity": "the peak of the total cross section for ionisation by electrons, in Å²", "methods_and_checks": ["The binary-encounter-Bethe (BEB) model, on PySCF's Hartree–Fock orbitals with its threshold moved to DFT's ionisation energy, or on G₀W₀'s levels from ωB97X-D3(BJ). Both have core potentials beyond Ne. On 13 measured peak cross sections of main-group molecules (etchants, CO2 and halides of Si, Ga, Ge and Sn), BEB on Hartree–Fock's levels is off by a mean of 1.54 Å² (20.6%), and it misses the limits that were set beforehand (20% in values, 50% in their differences, and 85% of those with the right sign). On those 13, BEB on G₀W₀'s levels is off by 22.7%, and misses the limits too. On 7 more (alcohols, oxides of nitrogen and C2H2), which are too few to judge, the two are off by 12.5% and 20.6%, or 16.1% and 19.5% with a rough value for SiMe4."], "members": [{"member": "SiMe2(OH)2", "BEB on Hartree–Fock's levels": 11.8, "BEB on G₀W₀'s levels": 13.2}, {"member": "GeMe2(OH)2", "BEB on Hartree–Fock's levels": 12.0, "BEB on G₀W₀'s levels": 13.5}, {"member": "SnMe2(OH)2", "BEB on Hartree–Fock's levels": 12.6, "BEB on G₀W₀'s levels": 14.1}], "agreement": {"BEB on G₀W₀'s levels against BEB on Hartree–Fock's levels": {"on_each_member's_sign": {"agree": 3, "disagree": 0}, "on_each_pair's_order": {"agree": 3, "disagree": 0}, "mean_difference": 1.47, "mean_absolute_difference_as_percent_of_the_mean_size": 12.1, "mean_absolute_difference_in_changes_between_members_as_percent_of_their_mean_size": 12.5}}}, {"quantity": "the mean static electronic polarisability, in Å³", "methods_and_checks": ["ωB97M-V without its VV10 term, in PySCF, with all electrons in x2c-TZVPPall and diffuse functions. The polarisability is the electronic part alone, from the dipole in small static fields. The check that follows covers only the members that are marked as within it. On 16 measured polarisabilities (of hydrides, halides, three metallocenes and OsO4), ωB97M-V is off by a mean of 0.31 Å³ (3.6%), which passes the limit of 6% that was set beforehand, as do its trends."], "members": [{"member": "SiMe2(OH)2", "ωB97M-V": 8.72}, {"member": "GeMe2(OH)2", "ωB97M-V": 9.51}, {"member": "SnMe2(OH)2", "ωB97M-V": 10.8}]}]}